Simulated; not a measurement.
{"material": "Ia-3 Lu₂O₃(110) on Fm-3m Ag(110)", "what": "A dielectric film's permittivity, and the inverse capacitance of its ideal interface, calculated in r²SCAN+rVV10", "check_against_measurements": "The interface capacitance from this method failed its check against measurements, so it is only an ideal, abrupt interface's and shouldn't be taken for a real device's. On six measured capacitors it did worse than guessing, being about 60 m²/F too low for two of amorphous Al₂O₃, for which sapphire stood in, and from 7 too low to 9 too high for the others. The permittivities were far better than guessing, but also missed the bars that were set beforehand: the static one through a few crystals with soft modes, and the electronic one narrowly.", "cell": {"method": "Both lattices are from r²SCAN+rVV10 in VASP, and the electrode is strained to fit the film. This is the pair's smallest fit, whose faces needn't be those that would grow. The learned potential PET-MAD, with D3's dispersion, relaxed 32 placings and chose the endings and how the two lie. r²SCAN+rVV10 in our DFT code then relaxed the stack to 0.01 eV/Å, within any symmetry that it nearly had, and with the electrode's last 3 Å held where that potential left it. The DFT runs have no spin. It wasn't searched for unstable modes, and nothing tests whether the two would react.", "film": {"bulk_lattice_lengths_A": [10.239, 10.239, 10.239], "atoms": 140, "thickness_between_outer_atoms_A": 24.3, "plane_at_the_interface_before_relaxing": "4 Lu and 6 O"}, "electrode": {"bulk_lattice_lengths_A": [4.083, 4.083, 4.083], "atoms": 42, "thickness_between_outer_atoms_A": 8.5, "plane_at_the_interface_before_relaxing": "6 Ag", "strain_in_the_plane": "+2.4% and +2.4%"}, "shortest_distance_across": "2.38 Å, from the electrode's Ag to the film's O"}, "definitions": "The permittivity is along the film's normal. For a film of thickness t, 1/C per area is t/(ε ε₀) plus this one interface's inverse capacitance, and a capacitor's other interface adds its own. t counts from where the film would begin if all its atoms had the density of its middle, and each Å by which that plane is moved into the film adds 11.29/ε m²/F. A negative value only means that the film acts thinner than t. The added oxide thickness is the same quantity in Å of SiO₂. The electrode's imperfect screening is included. A small part of that, the Fermi level's rise within its bands, was worked out from its levels outside the program. Here t counts from 1.16 Å above the electrode's highest atom. Our DFT code's own output counts t from the input's dielectric_boundary, midway between the two sides, and lacks that small part, so it prints another value.", "with_relaxed_ions": {"method": "r²SCAN+rVV10, on 3×3 k-points with 0.15 eV of Gaussian smearing. A charged sheet over the film draws in 3×10¹² electrons per cm², and the values come from a straight line through the potential's change in the film. The ions relax in its field, at 0 K, with the film free along its normal and in shear but clamped in its plane. Constant forces cancel those that the first relaxation left.", "program": "Our DFT code (PAW, 500 eV)", "known_error": "The permittivity was a median of 4% from measurements at room temperature, on 39 crystals, but four of the five measured above 30 came out 18 to 110% too high. The inverse capacitance failed its check, and in trials on about 40 stacks a thicker film, a tighter relaxation or an electrode's finer k-mesh moved it by up to 0.8 m²/F, but for one that then fell into another structure.", "errors_from_the_lines_bend_and_any_leak_alone": {"permittivity": 0.02, "inverse_capacitance_m2_per_F": 0.02}, "static_permittivity": 12.4, "inverse_interface_capacitance_m2_per_F": 0.9, "added_oxide_thickness_A": 0.3}, "with_frozen_ions": {"method": "r²SCAN+rVV10, on 3×3 k-points with 0.15 eV of Gaussian smearing. A charged sheet over the film draws in 3×10¹² electrons per cm², and the values come from a straight line through the potential's change in the film. The ions are frozen.", "program": "Our DFT code (PAW, 500 eV)", "known_error": "The permittivity was 5% too high on average, against 36 measured crystals. This inverse capacitance wasn't compared with measurements. A k-mesh twice as fine moved it by up to 0.3 m²/F on ten electrodes. VASP repeated it within 0.5 on five of the six stacks that had a value in both codes.", "errors_from_the_lines_bend_and_any_leak_alone": {"permittivity": 0.002, "inverse_capacitance_m2_per_F": 0.02}, "electronic_permittivity": 3.93, "inverse_interface_capacitance_m2_per_F": 1.0, "added_oxide_thickness_A": 0.3}, "bulk_crystal": {"method": "The dielectric response of the film's bulk crystal in r²SCAN+rVV10, along the film's normal, at 0 K and in a fixed cell", "program": "our DFT code", "known_error": "Against measurements, the electronic value was 5% too high on average (41 crystals). The static one was a median of 5% off (43), but up to 60% too high where a mode is soft, and over three times too high in rutile.", "pressure_at_this_lattice_GPa": 4.4, "static_permittivity": 11.8, "electronic_permittivity": 3.94}, "structure": {"about": "As relaxed above. The first 140 atoms are the film's.", "cell_in_the_plane_A": [[8.868, 0.0], [-2.956, 8.36]], "symbols": "O Lu O O Lu Lu O O Lu O Lu O O O Lu Lu O O O Lu O Lu O O Lu Lu O O Lu O Lu O O O Lu Lu O O O Lu O Lu O O Lu Lu O O Lu O Lu O O O Lu Lu O O O Lu O Lu O O Lu Lu O O Lu O Lu O O O Lu Lu O O O Lu O Lu O O Lu Lu O O Lu O Lu O O O Lu Lu O O O Lu O Lu O O Lu Lu O O Lu O Lu O O O Lu Lu O O O Lu O Lu O O Lu Lu O O Lu O Lu O O O Lu Lu O O O Lu Ag Ag Ag Ag Ag Ag Ag Ag Ag Ag Ag Ag Ag Ag Ag Ag Ag Ag Ag Ag Ag Ag Ag Ag Ag Ag Ag Ag Ag Ag Ag Ag Ag Ag Ag Ag Ag Ag Ag Ag Ag Ag", "positions_A": "3.78 8.27 40.74; 7.13 4.36 40.52; -2.21 6.44 40.66; 3.47 1.50 40.52; 4.43 6.29 40.34; 1.49 2.10 40.29; -0.61 2.53 40.47; 2.28 6.01 40.14; 1.74 8.17 40.15; 5.14 4.15 40.10; 7.57 0.95 39.05; 2.11 3.37 38.79; -0.86 4.91 38.73; 0.94 0.83 38.74; -1.67 7.03 38.64; 4.24 2.81 38.72; 0.44 7.42 38.49; 4.93 7.14 38.46; 5.46 1.00 38.49; 1.30 5.37 38.38; 5.18 4.05 37.13; 1.25 2.19 37.00; 7.86 2.00 37.05; 2.50 6.38 36.85; 4.43 -0.03 36.77; 7.37 4.15 36.75; 3.39 1.91 36.73; -1.99 6.31 36.54; 4.62 6.11 36.54; 0.70 4.22 36.44; 4.60 2.97 35.22; 0.44 7.29 35.11; 0.97 1.20 35.10; 5.45 0.87 35.03; 7.57 1.29 34.96; 1.66 5.47 34.94; 4.92 7.51 34.86; 6.72 3.40 34.79; 3.78 4.92 34.78; -1.69 7.41 34.69; 0.81 4.15 33.43; 4.23 0.11 33.35; 3.65 2.31 33.35; 6.60 5.92 33.19; 1.46 2.06 33.10; 4.42 6.24 33.11; 2.23 6.56 33.02; 8.13 1.80 32.88; -1.31 4.00 32.86; 2.11 -0.03 32.78; 1.65 5.06 31.52; 5.06 7.55 31.43; 5.06 0.72 31.42; 3.91 4.97 31.35; 4.21 2.82 31.27; -1.69 7.01 31.27; 6.34 3.25 31.18; 1.95 2.91 31.11; -0.47 5.19 31.10; 7.18 1.15 31.02; -0.73 8.25 29.75; 4.22 6.36 29.68; 1.95 6.18 29.67; -0.47 2.19 29.52; 7.37 4.14 29.43; 4.42 -0.03 29.43; 6.34 6.10 29.34; 3.92 2.12 29.19; 1.66 1.93 29.18; 6.60 0.05 29.10; -1.30 7.15 27.84; 6.35 3.10 27.75; 3.92 5.38 27.74; -0.47 5.04 27.68; 1.66 5.48 27.59; 7.56 1.28 27.59; 1.96 3.33 27.50; 0.82 7.58 27.44; 0.82 0.74 27.42; 4.22 3.24 27.34; 3.76 8.33 26.08; 7.19 4.29 26.00; -2.26 6.49 25.99; 3.65 1.74 25.84; 4.42 6.24 25.75; 1.46 2.06 25.75; -0.72 2.37 25.67; 2.22 5.99 25.52; 1.64 8.19 25.50; 5.07 4.15 25.43; 7.56 0.88 24.16; 2.10 3.37 24.08; -0.86 4.90 24.07; 0.96 0.79 23.99; -1.70 7.00 23.92; 4.23 2.83 23.91; 0.43 7.43 23.83; 4.91 7.09 23.76; 5.44 1.01 23.75; 1.27 5.33 23.67; 5.19 4.07 22.40; 1.27 2.18 22.32; 7.87 2.00 22.31; 2.48 6.38 22.16; 4.41 -0.03 22.08; -1.49 4.15 22.07; 3.39 1.93 21.99; -1.99 6.30 21.84; 4.61 6.12 21.81; 0.69 4.22 21.75; 4.61 2.98 20.48; 0.43 7.28 20.41; 0.97 1.19 20.38; 5.45 0.86 20.33; 7.57 1.30 20.25; 1.67 5.46 20.25; 4.92 7.52 20.15; 6.74 3.42 20.07; 3.78 4.94 20.07; -1.70 7.42 20.01; 0.84 4.12 18.71; 4.24 0.08 18.66; 3.62 2.25 18.68; 6.59 5.94 18.46; 1.44 2.03 18.36; 4.39 6.26 18.31; 2.22 6.55 18.34; 8.11 1.82 18.17; -1.32 4.02 18.10; -0.83 8.30 18.02; 1.68 5.00 16.89; 5.14 7.63 16.71; 5.12 0.69 16.77; 3.86 4.82 16.87; 4.16 2.75 16.67; -1.69 6.97 16.66; 6.31 3.21 16.54; 1.96 2.87 16.42; -0.41 5.28 16.45; 7.10 1.18 16.42; -0.52 3.89 6.00; 6.87 1.80 7.26; -0.51 3.89 8.76; 6.87 1.81 10.18; -0.52 3.89 11.64; 6.89 1.78 13.15; -0.51 3.95 14.47; 5.39 8.07 6.00; 3.92 5.98 7.26; 5.40 8.07 8.76; 3.91 5.97 10.15; 5.37 8.04 11.54; 3.84 5.91 13.06; 5.37 7.92 14.27; 5.39 3.89 6.00; 3.92 1.80 7.26; 5.40 3.89 8.76; 3.94 1.81 10.15; 5.42 3.91 11.60; 4.03 1.85 13.02; 5.52 4.03 14.36; 2.43 8.07 6.00; 0.96 5.98 7.26; 2.44 8.07 8.76; 0.96 5.97 10.17; 2.46 8.06 11.63; 0.98 5.96 13.08; 2.31 8.03 14.44; 2.43 3.89 6.00; 0.96 1.80 7.26; 2.44 3.89 8.76; 0.95 1.81 10.15; 2.43 3.86 11.54; 0.84 1.78 13.03; 2.41 3.74 14.25; -0.52 8.07 6.00; -2.00 5.98 7.26; -0.51 8.07 8.76; -1.98 5.97 10.13; -0.49 8.11 11.50; -1.92 6.02 12.99; -0.51 8.19 14.21"}, "run_times": ["structure search with the learned potential PET-MAD and D3 (182 atoms): 374 s on 16 vCPUs (AMD EPYC).", "r²SCAN+rVV10 relaxation of the stack in our DFT code (182 atoms): 693 s on 32 vCPUs (AMD EPYC).", "r²SCAN+rVV10 gating of the stack with frozen ions in our DFT code (182 atoms): 1,162 s on 32 vCPUs (AMD EPYC).", "r²SCAN+rVV10 gating of the stack with relaxed ions in our DFT code (182 atoms): 2,924 s on 60 vCPUs (Intel Xeon).", "r²SCAN+rVV10 dielectric response of the bulk crystal in our DFT code (40 atoms): 186 s on 32 vCPUs (AMD EPYC)."]}